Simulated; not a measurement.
{"formula": "K2Mg(CO3)2", "space_group": "R-3m", "property": "the elastic constants, and the bulk, shear and Young's moduli", "method": {"name": "small strains, starting from the crystal as relaxed in r²SCAN", "program": "our DFT code", "run_in": "r²SCAN", "as_run": ["Our DFT code strained the relaxed crystal, in r²SCAN."], "by_quantity": ["bulk modulus: r²SCAN, Hill's mean"], "in_general": "The cell is strained slightly along each independent direction, its atoms are relaxed, and the elastic constants are read from the stresses, in the ground state's own method and magnetic order. The moduli are Hill's means for a dense polycrystal at 0 K. They say how a perfect crystal gives at first, and nothing of when it yields or breaks. Our DFT code, VASP or ABINIT gives the forces and stresses, and our own scripts fit the constants to them. Outside our DFT code they also relax the atoms, and they correct VASP's stress for its cutoff."}, "notes": ["Our DFT code strained the relaxed crystal, in r²SCAN."], "caution": "Some of these results are doubtful; see the notes after them.", "values": {"bulk_modulus_in_GPa": 64, "shear_modulus_in_GPa": 28, "Young's_modulus_in_GPa": 73}, "structure": {"cell": {"a": 5.154, "c": 17.184}, "sites": [["K", "6c", 0, 0, 0.2103], ["Mg", "3a", 0, 0, 0], ["C", "6c", 0, 0, 0.404], ["O", "18h", 0.1443, 0.8557, 0.5947]], "relaxed_in": "r²SCAN", "starting_structure": "a calculated one from the Materials Project"}, "notes_on_the_results": {"notes": ["Elastic constants in GPa (atoms relaxed under strains of about 1%, x along a and y in the plane of a and b): C₁₁ = 179, C₁₂ = 55.3, C₁₃ = 31.6, C₃₃ = 64.0, C₄₄ = 10.0, C₁₄ = 0.7.", "A polycrystal, by Hill's mean: bulk modulus 64.2 GPa, shear modulus 27.7 GPa, Young's modulus 72.6 GPa, Poisson's ratio 0.31. The crystal is so anisotropic that the mean is only a rough guide, since Reuss's and Voigt's bounds put the shear modulus between 18.8 and 36.6 GPa."]}, "run_times": {"this_calculation": ["Our DFT code, r²SCAN relaxation in a fixed cell for the elastic constants, 4 runs (11 atoms, 196 k-points): from 11 s to 17 s (both of those: 6 steps) on 16 vCPUs (AMD EPYC), summing to 52 s.", "Our DFT code, r²SCAN relaxation in a fixed cell for the elastic constants (11 atoms, 196 k-points, 2 steps): 11 s on 4 vCPUs (AMD EPYC).", "Together these used 15 vCPU-minutes."]}}